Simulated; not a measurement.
{"formula": "PuAl3", "space_group": "P6_3/mmc", "property": "electric field gradients and quadrupole couplings", "method": {"name": "r²SCAN", "program": "dft", "known_error": "In our tests on 74 crystals, none a known magnet or with a U, 83 quadrupole couplings lay typically 10% from the measured ones, but small ones can be far off, and in four salts with nearly degenerate d orbitals Fe's Mössbauer splittings were mostly 1.6 to 3 times too large."}, "notes": ["The gradients are for atoms at rest. Vzz is the tensor's principal value of largest size. A coupling is the size of eQVzz/h, for the isotope's tabulated quadrupole moment Q (Stone, IAEA, INDC(NDS)-0833, 2021). A site's number counts its element's sites in the structure's order.", "Spin–orbit coupling is left out, which can move the gradients at and beside Pu. In our tests it moved some heavy elements' by next to nothing, and Bi's in Bi₂Se₃ by over half.", "The remaining notes are on the crystal's structure and ground state.", "A partly filled 5f shell has several states in r²SCAN, and a calculation can end in one that is up to 0.1 eV per atom above the lowest, with another gap and another ranking of the magnetic orders. In our tests, r²SCAN's volumes for metals with moments on plutonium ran from 6% too small to 10% too large.", "The ground state's moments on plutonium are the spins alone, without the orbital moments that spin–orbit coupling brings. The real moments on plutonium, and their order, may be quite different, and in many such metals they vanish.", "DFT can miss strong correlation in the 5f bands of plutonium, so the real states at the Fermi level may be quite different.", "r²SCAN can give a metal moments that are too large, or that the real one lacks, and can choose the wrong order."], "caution": "Some of these results are doubtful; see the notes after them.", "structure": {"cell": {"a": 6.074, "c": 14.456}, "sites": [["Pu", "2b", 0, 0, 0.25], ["Pu", "4f", "1/3", "2/3", 0.0881], ["Al", "6h", 0.5137, 0.0274, 0.25], ["Al", "12k", 0.1685, 0.337, 0.5829]], "relaxed_in": "r²SCAN", "starting_structure": "a calculated one from the Materials Project"}, "values": {"sites": {"Pu1": {"Vzz_1e21_V_per_m2": null}, "Pu2": {"Vzz_1e21_V_per_m2": null}, "Al1": {"Vzz_1e21_V_per_m2": -1.13, "asymmetry": 0.39, "Vzz_axis": "at right angles to c (towards a neighbouring Pu)", "isotope": "27Al", "quadrupole_coupling_size_MHz": 4.0, "highest_NQR_line_MHz": 1.17}, "Al2": {"Vzz_1e21_V_per_m2": 2.24, "asymmetry": 0.25, "isotope": "27Al", "quadrupole_coupling_size_MHz": 7.96, "highest_NQR_line_MHz": 2.36}}}, "ground_state": {"method": "r²SCAN", "program": "dft", "energy_above_hull_meV_per_atom": 7, "magnetic_order": "antiferromagnetic"}, "notes_on_the_results": {"notes": ["In 10²¹ V/m², Vzz comes out as −7.52 (asymmetry 0.16) at Pu1 and +19.6 (asymmetry 0.08) at Pu2. That isn't given as a value, since the f shell may be partly filled, and this calculation can't be relied on for which of its orbitals are filled.", "By Löwdin's projections, Al1's p orbital along the axis of Vzz holds 0.67 electrons, and the two across it 0.62 each on average; Al2's p orbital along the axis of Vzz holds 0.56 electrons, and the two across it 0.67 each on average. These counts move charge from anions to cations, so they compare only between sites with like neighbours, and to about 0.03 electron. In our tests an imbalance of under 0.2 electron followed the gradient poorly.", "The gradients are those of the magnetic state, whose order, uneven filling of the orbitals or slight distortion can give a site a gradient or an asymmetry that the structure's symmetry forbids. Where it makes a site's atoms differ, the largest is given. Vzz runs from +2.07 to +2.24 at Al2. An NQR line leaves out the hyperfine field of that order, which would split it.", "The remaining notes are on the crystal's structure and ground state.", "The crystal lies 7 meV per atom above another structure of this formula, one from the Materials Project in space group R-3m.", "In its magnetic order, a distortion strains the crystal by up to 0.6% and shifts atoms by up to 0.07 Å, which is averaged out in the structure that is given."]}, "run_times": {"this_property": ["r²SCAN single point with electric field gradients, 2 runs (48 atoms, spin-polarised): 4.7 min (60 k-points) and 7.5 min (120 k-points) on 16 vCPUs (AMD EPYC).", "r²SCAN single point (48 atoms, 96 k-points, spin-polarised): 7.4 min on 16 vCPUs (AMD EPYC).", "Together these used 5.2 vCPU-hours."]}}